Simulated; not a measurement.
{"formula": "BeSnSb2", "space_group": "I-42d", "property": "Seebeck coefficient against doping and temperature", "of": {"carriers": "electrons"}, "method": {"name": "Boltzmann equation at a constant relaxation time, on HSE06's bands with spin–orbit coupling, as our own script fitted them to its levels and r²SCAN's", "program": "The DFT code and BoltzTraP2 26.3.1", "known_error": "In our tests on five undoped semimetals at 300 K, it had the wrong sign in two, and missed the measured coefficients by 8 to 79 μV/K, while it gave another, Fe₂VAl, a false gap of about 1 eV. In later tests with the DFT code on ScAs and WSi₂, whose bands overlap by over 1 eV, it had the right signs, and missed their small coefficients by up to 7 μV/K. In our tests on 16 doped crystals with gaps under 1 eV in r²SCAN, it missed 66 measured coefficients by 20 μV/K in the median, and nine in ten by under 70."}, "notes": ["BoltzTraP2 interpolated the bands from 209 k-points that symmetry leaves distinct, and misses further points near the edges by about 2 meV.", "The undoped values hang on the gap, and the coefficient above all on the assumption that electrons and holes have the same relaxation time. At 300 K they hold only for a perfect crystal, since a real one's defects can outnumber so few carriers.", "Each mass is that of one parabolic band with as many electrons and the same conductivity or Seebeck coefficient. Those are of the electrons alone, and count the undoped crystal's own among them.", "The values without an axis are for grains of all orientations side by side.", "While one sign of carrier conducts, the coefficient depends on how the relaxation time changes with energy, and not on its length. The second set of values has scattering in proportion to the density of states, which in doped crystals missed measurements by more, nearly always falling short, and sometimes had the wrong sign.", "Doping only moves the Fermi level in the static crystal's bands, which is crude at 10²¹ per cm³. Phonon drag and polarons are left out, and whether the crystal can be so doped or so heated isn't calculated.", "The remaining notes are on the crystal's structure and ground state.", "With spin–orbit coupling a gap in r²SCAN+rVV10 is usually too narrow, so it needn't be nearer the real one than the gap without."], "caution": "Some of these results are doubtful; see the notes after them.", "structure": {"cell": {"a": 6.054, "c": 12.141}, "sites": [["Be", "4a", 0, 0, 0], ["Sn", "4b", 0, 0, 0.5], ["Sb", "8d", 0.1978, 0.25, 0.125]], "relaxed_in": "r²SCAN+rVV10", "starting_structure": "a calculated one, made by putting other elements into a structure from the Materials Project or the Crystallography Open Database and relaxing it with the learned potential PET-OMat"}, "values": {"net_doping_per_cm3": [1e+18, 1e+19, 1e+20, 1e+21], "seebeck_coefficient_microvolt_per_K": {"300 K": [-404, -214, -76, -34], "600 K": [-303, -307, -142, -66], "900 K": [-36, -268, -197, -97]}, "seebeck_coefficient_with_scattering_by_density_of_states_microvolt_per_K": {"300 K": [-349, -162, -36, -3], "600 K": [-165, -239, -81, -9], "900 K": [47, -163, -119, -19]}, "seebeck_coefficient_by_axis_microvolt_per_K": {"a": {"300 K": [-407, -217, -77, -32], "600 K": [-342, -310, -142, -63], "900 K": [-95, -289, -196, -93]}, "c": {"300 K": [-386, -193, -69, -49], "600 K": [-62, -283, -140, -92], "900 K": [206, -112, -210, -128]}}, "conductivity_over_relaxation_time_1e18_per_ohm_m_s": {"300 K": [0.097, 0.96, 8.3, 59], "600 K": [0.13, 0.87, 7.9, 59], "900 K": [0.63, 0.99, 7.4, 59]}, "conductivity_over_relaxation_time_by_axis_1e18_per_ohm_m_s": {"a": {"300 K": [0.13, 1.3, 11, 78], "600 K": [0.17, 1.2, 11, 78], "900 K": [0.76, 1.3, 10, 77]}, "c": {"300 K": [0.036, 0.34, 2.2, 21], "600 K": [0.053, 0.27, 2.1, 22], "900 K": [0.38, 0.36, 2.1, 23]}}, "undoped_seebeck_coefficient_microvolt_per_K": {"300 K": 20, "600 K": 11, "900 K": 12}, "undoped_seebeck_coefficient_with_scattering_by_density_of_states_microvolt_per_K": {"300 K": 343, "600 K": 123, "900 K": 79}, "undoped_seebeck_coefficient_by_axis_microvolt_per_K": {"a": {"300 K": -72, "600 K": -62, "900 K": -49}, "c": {"300 K": 365, "600 K": 282, "900 K": 237}}, "undoped_conductivity_over_relaxation_time_1e18_per_ohm_m_s": {"300 K": 0.00083, "600 K": 0.097, "900 K": 0.63}, "undoped_conductivity_over_relaxation_time_by_axis_1e18_per_ohm_m_s": {"a": {"300 K": 0.00099, "600 K": 0.11, "900 K": 0.75}, "c": {"300 K": 0.00053, "600 K": 0.061, "900 K": 0.4}}, "undoped_carriers_of_each_sign_per_cm3": {"300 K": 4000000000000000.0, "600 K": 5.3e+17, "900 K": 3.8e+18}, "fermi_level_above_the_conduction_band_bottom_eV": {"300 K": [-0.06, 0.01, 0.14, 0.47], "600 K": [-0.16, -0.05, 0.11, 0.45], "900 K": [-0.2, -0.12, 0.08, 0.43]}, "conductivity_mass_in_electron_masses": {"300 K": [0.29, 0.29, 0.34, 0.47], "600 K": [0.32, 0.33, 0.36, 0.48], "900 K": [0.36, 0.36, 0.38, 0.48]}, "seebeck_mass_in_electron_masses": {"300 K": [0.5, 0.5, 0.57, 1.1], "600 K": [0.55, 0.55, 0.61, 1.1], "900 K": [0.62, 0.63, 0.68, 1.2]}, "highest_power_factor_over_relaxation_time_1e10_W_per_m_K2_s": {"300 K": 6.7, "600 K": 26, "900 K": 55}, "doping_at_that_power_factor_per_cm3": {"300 K": 1e+21, "600 K": 1e+21, "900 K": 1e+21}, "seebeck_coefficient_at_that_power_factor_microvolt_per_K": {"300 K": -34, "600 K": -66, "900 K": -97}, "with_a_coefficient_of_at_least_100_microvolt_per_K": {"highest_power_factor_over_relaxation_time_1e10_W_per_m_K2_s": {"300 K": 5.1, "600 K": 17, "900 K": 52}, "doping_at_that_power_factor_per_cm3": {"300 K": 3e+19, "600 K": 2e+20, "900 K": 9e+20}, "seebeck_coefficient_at_that_power_factor_microvolt_per_K": {"300 K": -128, "600 K": -101, "900 K": -101}}, "gap_of_these_bands_eV": 0.37}, "ground_state": {"method": "r²SCAN+rVV10", "program": "dft", "energy_above_hull_meV_per_atom": 0, "magnetic_order": "none"}, "notes_on_the_results": {"notes": ["The bands are r²SCAN's, corrected by a fit to HSE06's own levels at 51 k-points. Near the edges the fit misses a point that is left out of it by about 3 meV, on average.", "The bands have a gap of 0.37 eV, against a gap of 0.06 eV in r²SCAN with spin–orbit coupling. HSE06 was made self-consistent on a thin k-mesh, which can widen a narrow gap by about 0.05 eV.", "Within 0.3 eV of their bottom, the conduction bands have minima at a point near k = (0, 0, 0.78) (2 valleys). Here k is in the reciprocal axes of the conventional cell. Valleys with a barrier of under 15 meV between them count as one.", "The undoped crystal's own electrons and holes change the coefficient by 10 μV/K or more up to 10¹⁸ per cm³ at 600 K and up to 10¹⁹ at 900 K, and the second set's often at heavier doping and lower temperature too. Those values hang on the gap, and on giving electrons and holes the same relaxation time.", "The highest power factor is sought among the dopings of 10¹⁷ to 10²¹ per cm³ that give the coefficient the carriers' own sign, and leave the Fermi level within 0.5 eV of the gap. At 300, 600 and 900 K it is still rising at one of those limits. At 300, 600 and 900 K its coefficient is under 100 μV/K in size, so the carriers' own conduction of heat would leave a poor thermoelectric.", "The remaining notes are on the crystal's structure and ground state.", "In r²SCAN+rVV10, a gap as narrow as this crystal's is often half the real one, or less."]}, "run_times": {"this_property": ["r²SCAN single point, 2 runs (8 atoms): 7 s (75 k-points) and 21 s (200 k-points) on 4 vCPUs (Intel Xeon).", "r²SCAN single point with band energies (8 atoms, 5×5×5 k-mesh, bands at 71 k-points): 8 s on 16 vCPUs (AMD EPYC).", "r²SCAN single point with band energies, 2 runs (8 atoms, 5×5×5 k-mesh): 7 s (bands at 9 k-points) and 15 s (bands at 6 k-points) on 4 vCPUs.", "r²SCAN+SOC single point with band energies, 4 runs (8 atoms, 75 k-points): from 16 s (bands at 27 k-points) to 36 s (bands at 100 k-points) on 16 vCPUs (AMD EPYC), summing to 1.7 min.", "r²SCAN+SOC single point with band energies, 2 runs (8 atoms, 75 k-points, bands at 5 k-points): 28 s each on 4 vCPUs (AMD EPYC).", "Gaussian-process model of a hybrid's correction to the bands, 3 runs: 2 s each on 4 vCPUs (AMD EPYC), summing to 6 s.", "HSE06+SOC single point with band energies, 2 runs (8 atoms, 16 k-points, light settings): 4.4 min (bands at 20 k-points) and 5.3 min (bands at 26 k-points) on 16 vCPUs (AMD EPYC).", "BoltzTraP2, band interpolation and Boltzmann transport (8 atoms, 14 bands, 209 irreducible k-points): 13 s on 4 vCPUs (AMD EPYC).", "BoltzTraP2, band interpolation and search for valleys (8 atoms, 14 bands, 209 irreducible k-points): 10 s on 4 vCPUs (AMD EPYC).", "Together these used 3.2 vCPU-hours."]}}